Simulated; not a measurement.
{"formula": "CuSe2Br", "space_group": "P2_1/c", "property": "one free layer's structure and bands, and the energy to peel it off the crystal", "method": {"name": "r²SCAN+rVV10, with HSE06 for the gap that is marked so", "program": "dft", "known_error": "In our tests its exfoliation energies lay within the wide scatter of measurements for three crystals and 35% under the one measurement for a fourth, the gaps of 11 monolayers were on average a fifth narrower than tunnelling spectra give on a substrate (which itself narrows them), and the ionisation energies of three dichalcogenides were within 0.15 eV of the usual values on a substrate, so that with the narrow gaps their affinities came out 0.4 to 0.6 eV too large, while wide-gap BN's ionisation energy was 1.5 eV too small. Those tests were all without HSE06."}, "notes": ["X lies along the layer's a, and Y along its b.", "The layer's values leave out spin–orbit coupling.", "The shortest contact between the crystal's layers is Se–Br.", "The layer was relaxed with about 14 Å of vacuum between its images, keeping its symmetry, and wasn't tested for distortions or unstable vibrations. Its cell is converged to about 0.3% by its stress, with any steps made between relaxations in fixed cells.", "The space group and the ground state are the bulk crystal's, as are the sizes of the errors in the later notes, though their warnings about the method hold for the layer too.", "The remaining notes are on the crystal's structure and ground state.", "r²SCAN+rVV10 puts Cu's and Ag's filled d levels too high, so such a compound's gap is typically 0.6 to 1.1 eV too narrow, and can close."], "caution": "Some of these results are doubtful; see the notes after them.", "values": {"exfoliation_energy_meV_per_Å2": 17.6, "exfoliation_energy_meV_per_atom": 83, "layer_band_gap_eV": 0.97, "layer_gap_is_direct": false, "layer_least_direct_gap_eV": 1.21, "layer_valence_top_at": "Y", "layer_conduction_bottom_at": "Γ", "layer_band_gap_hse06_eV": 1.8, "layer_ionisation_energy_eV": 5.67, "layer_electron_affinity_eV": 4.7, "layer_magnetic_order": "none", "layer_thickness_between_outermost_nuclei_Å": 3.17, "layer_strain_when_freed_percent": {"least": -2.0, "greatest": 1.2}, "layer_spacing_in_the_crystal_Å": 5.3, "shortest_contact_between_layers_Å": 3.42}, "structure": {"free_layer": {"layer_group_in_its_standard_setting": "p2_122", "cell": {"a": 4.865, "b": 7.697, "gamma": 90.0}, "columns": ["element", "x", "y", "height_Å"], "atoms": [["Cu", 0.25, 0.1769, 0.0], ["Cu", 0.75, 0.8231, 0.0], ["Se", 0.081, 0.639, -0.976], ["Se", 0.919, 0.361, -0.976], ["Se", 0.419, 0.639, 0.976], ["Se", 0.581, 0.361, 0.976], ["Br", 0.5, 0.0, -1.585], ["Br", 0.0, 0.0, 1.585]], "relaxed_in": "r²SCAN+rVV10"}, "bulk_crystal": {"cell": {"a": 7.853, "b": 4.807, "c": 11.84, "beta": 116.46}, "sites": [["Cu", "4e", 0.1847, 0.1648, 0.2478], ["Se", "4e", 0.3002, -0.0008, 0.6543], ["Se", "4e", 0.4233, 0.6733, 0.8414], ["Br", "4e", 0.0999, 0.0855, 0.8928]], "relaxed_in": "r²SCAN+rVV10", "starting_structure": "a calculated one from the Materials Project"}}, "ground_state": {"method": "r²SCAN+rVV10", "program": "dft", "energy_above_hull_meV_per_atom": 0, "magnetic_order": "none"}, "notes_on_the_results": {"notes": ["Where the edges lie is less sure than the gap, since other valleys may come close.", "In HSE06, by the DFT code, at the same positions and without spin–orbit coupling, the layer's gap is 1.80 eV, indirect by 0.19 eV. The crystal's gap in HSE06 is 1.63 eV."]}, "run_times": {"this_property": ["r²SCAN+rVV10 single point, 14 runs (16 atoms, 112 k-points): 12 to 24 s each on 16 vCPUs (AMD EPYC), summing to 4.3 min.", "r²SCAN+rVV10 single point, 2 runs (8 atoms, 28 k-points, cell with vacuum): 22 to 37 s each on 4 vCPUs (AMD EPYC).", "r²SCAN+rVV10 relaxation in a fixed cell, 4 runs (8 atoms, 28 k-points, cell with vacuum, 6 steps): 13 to 20 s each on 16 vCPUs (AMD EPYC), summing to 68 s.", "r²SCAN+rVV10 single point with band energies, 2 runs (8 atoms, 28 k-points, cell with vacuum): 17 s (bands at 28 k-points) and 27 s (bands at 80 k-points) on 16 vCPUs (AMD EPYC).", "HSE06 single point with band energies, 2 runs: 51 s (8 atoms, 24 k-points, bands at 6 k-points) and 53 s (16 atoms, 50 k-points, bands at 5 k-points) on 32 vCPUs (AMD EPYC).", "Together these used 2.6 vCPU-hours."]}}